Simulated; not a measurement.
{"formula": "ZnMnGa4Se8", "space_group": "P-4", "property": "effective masses", "method": {"name": "r²SCAN+rVV10 without spin–orbit coupling or phonons, as the bare bands' conductivity masses, averaged over each edge's carriers at 300 K", "program": "The DFT code and BoltzTraP2 26.3.1", "known_error": "We have no test on magnets, whose masses depend strongly on the functional."}, "notes": ["A carrier's mass is the harmonic mean over directions.", "The distance to the next band is the least at one k-point, among the states within 0.1 eV of the edge.", "The masses are averaged over magnetic domains.", "The moments are held in their order, which a real crystal may have lost at 300 K. Another order, even of nearly the same energy, can halve or double a heavy mass.", "The remaining notes are on the crystal's structure and ground state.", "Without a U, the gap in r²SCAN+rVV10 of a compound with moments on an open d shell can be several times too narrow.", "r²SCAN+rVV10 can choose the wrong magnetic order, or give one to a crystal that really has none."], "structure": {"cell": {"a": 5.584, "c": 10.842}, "sites": [["Zn", "1a", 0, 0, 0], ["Mn", "1d", 0.5, 0.5, 0.5], ["Ga", "1b", 0, 0, 0.5], ["Ga", "1c", 0.5, 0.5, 0], ["Ga", "2g", 0, 0.5, 0.2478], ["Se", "4h", 0.2309, 0.2527, 0.6359], ["Se", "4h", 0.2423, 0.7345, 0.8678]], "relaxed_in": "r²SCAN+rVV10", "starting_structure": "a calculated one from the Materials Project"}, "values": {"electron_mass_mₑ": 0.27, "electron_masses_by_direction_mₑ": {"in the ab plane": 0.26, "along c": 0.31}, "electron_density_of_states_mass_mₑ": 0.25, "effective_density_of_conduction_states_at_300_K_per_cm3": 3.1e+18, "distance_to_the_next_conduction_band_of_its_spin_eV": 0.33, "hole_mass_mₑ": 1.9, "hole_masses_by_direction_mₑ": {"in the ab plane": 1.9, "along c": 2.0}, "hole_density_of_states_mass_mₑ": 4.8, "effective_density_of_valence_states_at_300_K_per_cm3": 2.6e+20, "distance_to_the_next_valence_band_of_its_spin_eV": 0.0}, "ground_state": {"method": "r²SCAN+rVV10", "program": "dft", "energy_above_hull_meV_per_atom": 1, "magnetic_order": "antiferromagnetic"}, "notes_on_the_results": {"notes": ["The magnetic cell is twice as large as the crystal's primitive cell. That folds the bands, so the next band can be the same one, brought from another wavevector."]}, "run_times": {"this_property": ["r²SCAN+rVV10 single point with band energies, 6 runs (28 atoms, 64 k-points, spin-polarised): from 2.0 min (bands at 32 k-points) to 8.6 min (bands at 320 k-points) on 16 vCPUs (AMD EPYC), summing to 40 min.", "BoltzTraP2, band interpolation and Boltzmann transport (28 atoms, 16 bands, 730 irreducible k-points): 18 s on 4 vCPUs (Intel Xeon).", "Together these used 11 vCPU-hours."]}}